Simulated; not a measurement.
{"formula": "Mg2SbN3", "space_group": "Cmc2_1", "property": "point defect", "of": {"defect": "interstitial H"}, "method": {"name": "HSE06 supercell at one k-point, with the atoms held where r²SCAN left them after a search in PBEsol, and corrected for its size", "program": "VASP 6.6.1, with our DFT code for the band gap and the permittivities, and pydefect 0.10.1 for the correction", "known_error": "Hydrogen's levels were 0.09 eV from measured ones on average in eight semiconductors."}, "notes": ["Charges from +1 to −1 were calculated, in a supercell of 72 atoms whose images lie 10.3 Å apart. There, at one mean-value k-point, away from Γ, VASP relaxed twelve defect structures with PBEsol, and then, with r²SCAN, the best at each charge that the defect held. A relaxation stops, often at its first step in the second functional, once it is predicted to gain under 4 meV more in the first or 8 meV in the second, and that gain is counted. One that runs out of steps may have up to 50 meV left. The size correction (after Kumagai and Oba) uses a static permittivity of 8.1 to 10.4 by axis.", "VASP then ran HSE06 on three of the defect's structures and on the perfect cell, with the atoms held. Those are the states that were stable in r²SCAN or might become so, and the hybrid hasn't tested any other charge. The valence-band top is the perfect cell's highest level, moved by r²SCAN's step from its k-point to the true top, and the gap of 2.7 eV is HSE06's by our DFT code. These values leave out spin–orbit coupling, which hardly changes the ground state's gap.", "Only its likeliest places were calculated, so a lower one may have been missed. Only the nearest neighbours are listed, so longer bonds may be left out.", "The remaining notes are on the crystal's structure and ground state.", "The gap in r²SCAN is typically 20 to 30% too narrow, by our tests."], "caution": "Some of these results are doubtful; see the notes after them.", "structure": {"cell": {"a": 10.257, "b": 5.897, "c": 5.357}, "sites": [["Mg", "8b", 0.1703, 0.1622, 0], ["Sb", "4a", 0, 0.3244, 0.4942], ["N", "4a", 0, 0.347, 0.8752], ["N", "8b", 0.1606, 0.1745, 0.3893]], "relaxed_in": "r²SCAN", "starting_structure": "a calculated one from the Materials Project"}, "values": {"host_band_gap_eV": 2.7, "stable_charges": [1, 0], "transition_levels": [{"charges": "+1/0", "above_valence_band_eV": 2.66, "below_conduction_band_eV": 0.04, "kind": "shallow donor"}]}, "ground_state": {"method": "r²SCAN", "program": "our DFT code", "energy_above_hull_meV_per_atom": 0, "magnetic_order": "none"}, "notes_on_the_results": {"notes": ["As the Fermi level rises through the gap, the defect's charge goes from +1 to 0. (+1/0) is shallow: no deeper state of its electron was found, and a hydrogen-like model with a calculated band mass of 0.24 free-electron masses binds it by roughly 0.042 eV. No negative state was found to be stable in the gap (though the crossing (+1/−1) lies only 0.25 eV inside the conduction band).", "Counting from the valence-band top, the study from r²SCAN's energies, in the same gap, has (+1/0) shallow, about 0.042 eV from the conduction-band bottom by a hydrogen-like model.", "At a charge of +1, it has 1 N at 1.04 Å.", "In HSE06 some of the charge is in a band at a charge of 0, so that state is left out.", "These further numbers aren't settled. A state at a charge of 0 isn't counted, since some of the charge is in a band. If it is counted, then by HSE06's own states, at +1, 0 and −1, (+1/0) lies 0.47 eV inside the conduction band. The energy of so spread an electron depends on the cell. At its one k-point, the perfect crystal's lowest empty level lies 0.82 eV above the conduction-band bottom, and the electron gains up to 0.13 eV by exchange with itself.", "A shallow level's depth isn't the hybrid's own, since the model takes its mass and permittivity from the study in r²SCAN. HSE06 often makes so wide a gap too narrow, by a few tenths of an eV or, in the widest, by over 2 eV, so levels may lie further from one edge or both than is given, and one just inside the true gap may be missed.", "The remaining notes are on the crystal's structure and ground state.", "An estimate puts this formula's other structure higher. It rests on a stored DFT result in our DFT code's r²SCAN+rVV10, shifted by a fit to the scale of our DFT code's r²SCAN. Only the shift depends on a structure that a learned potential relaxed."]}, "run_times": {"this_property": ["Our DFT code, r²SCAN single point (12 atoms, 72 k-points): 8 s on 4 vCPUs (AMD EPYC).", "Our DFT code, HSE06 single point with band energies (12 atoms, 64 k-points, bands at 2 k-points): 38 s on 16 vCPUs (AMD EPYC).", "Our DFT code, r²SCAN single point with band energies (12 atoms, 150 k-points, bands at 4 k-points): 11 s on 4 vCPUs (AMD EPYC).", "Our DFT code, r²SCAN DFPT Γ-point phonons, permittivity and Born charges with their ground state (12 atoms, 96 k-points, further k-points of its own for the field's response): 3.0 min on 4 vCPUs (Intel Xeon Platinum 8488C).", "pydefect, finite-size charge corrections, 17 runs: 2 to 3 s each on 4 vCPUs (AMD EPYC), summing to 39 s.", "Its runs, timed or not, include those on the perfect crystal, and the semilocal search for the defect's structures."]}}